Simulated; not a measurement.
{"formula": "Sr4SnS5", "space_group": "I4", "property": "Seebeck coefficient against doping and temperature", "of": {"carriers": "electrons"}, "method": {"name": "Boltzmann equation at a constant relaxation time, on r²SCAN's bands with spin–orbit coupling and without rVV10", "program": "The DFT code and BoltzTraP2 26.3.1", "known_error": "In our only tests with gaps over 1 eV in r²SCAN, on three oxides and TiCoSb, whose gaps reach 2.2 eV, it fell short of all 14 measured coefficients, typically by a third."}, "notes": ["BoltzTraP2 interpolated the bands from 389 k-points that symmetry leaves distinct, and misses further points near the edges by about 2 meV.", "Each mass is that of one parabolic band with as many electrons and the same conductivity or Seebeck coefficient.", "The values without an axis are for grains of all orientations side by side.", "While one sign of carrier conducts, the coefficient depends on how the relaxation time changes with energy, and not on its length. The second set of values has scattering in proportion to the density of states, which in doped crystals missed measurements by more, nearly always falling short, and sometimes had the wrong sign.", "Doping only moves the Fermi level in the static crystal's bands, which is crude at 10²¹ per cm³. Phonon drag and polarons are left out, and whether the crystal can be so doped or so heated isn't calculated.", "The remaining notes are on the crystal's structure and ground state.", "The gap in r²SCAN+rVV10 is typically 20 to 30% too narrow, by our tests."], "caution": "Some of these results are doubtful; see the notes after them.", "values": {"net_doping_per_cm3": [1e+18, 1e+19, 1e+20, 1e+21], "seebeck_coefficient_microvolt_per_K": {"300 K": [-498, -304, -134, -66], "600 K": [-609, -412, -227, -102], "900 K": [-679, -482, -290, -128]}, "seebeck_coefficient_with_scattering_by_density_of_states_microvolt_per_K": {"300 K": [-411, -227, -94, -5], "600 K": [-532, -336, -159, -45], "900 K": [-597, -399, -211, -74]}, "seebeck_coefficient_by_axis_microvolt_per_K": {"a": {"300 K": [-489, -296, -131, -29], "600 K": [-592, -394, -207, -65], "900 K": [-649, -451, -258, -98]}, "c": {"300 K": [-523, -326, -143, -103], "600 K": [-645, -448, -264, -134], "900 K": [-725, -527, -334, -152]}}, "conductivity_over_relaxation_time_1e18_per_ohm_m_s": {"300 K": [0.061, 0.61, 6.0, 59], "600 K": [0.06, 0.6, 5.9, 58], "900 K": [0.058, 0.58, 5.8, 55]}, "conductivity_over_relaxation_time_by_axis_1e18_per_ohm_m_s": {"a": {"300 K": [0.067, 0.66, 6.2, 44], "600 K": [0.06, 0.6, 5.8, 40], "900 K": [0.052, 0.52, 5.0, 37]}, "c": {"300 K": [0.049, 0.51, 5.5, 89], "600 K": [0.059, 0.59, 6.2, 92], "900 K": [0.071, 0.71, 7.3, 92]}}, "fermi_level_above_the_conduction_band_bottom_eV": {"300 K": [-0.07, -0.01, 0.08, 0.29], "600 K": [-0.22, -0.1, 0.04, 0.27], "900 K": [-0.39, -0.21, -0.02, 0.25]}, "conductivity_mass_in_electron_masses": {"300 K": [0.46, 0.46, 0.47, 0.48], "600 K": [0.47, 0.47, 0.47, 0.49], "900 K": [0.48, 0.48, 0.49, 0.51]}, "seebeck_mass_in_electron_masses": {"300 K": [1.0, 1.1, 1.1, 2.3], "600 K": [1.2, 1.2, 1.3, 1.9], "900 K": [1.4, 1.4, 1.5, 1.6]}, "highest_power_factor_over_relaxation_time_1e10_W_per_m_K2_s": {"300 K": 26, "600 K": 60, "900 K": 91}, "doping_at_that_power_factor_per_cm3": {"300 K": 1e+21, "600 K": 1e+21, "900 K": 9e+20}, "seebeck_coefficient_at_that_power_factor_microvolt_per_K": {"300 K": -66, "600 K": -102, "900 K": -138}, "with_a_coefficient_of_at_least_100_microvolt_per_K": {"highest_power_factor_over_relaxation_time_1e10_W_per_m_K2_s": {"300 K": 11}, "doping_at_that_power_factor_per_cm3": {"300 K": 1e+20}, "seebeck_coefficient_at_that_power_factor_microvolt_per_K": {"300 K": -114}}, "gap_of_these_bands_eV": 2.18}, "structure": {"cell": {"a": 9.461, "c": 6.015}, "sites": [["Sr", "8c", 0.1014, 0.2993, 0], ["Sn", "2a", 0, 0, 0.4887], ["S", "2a", 0, 0, 0.0578], ["S", "8c", 0.0999, 0.3, 0.4983]], "relaxed_in": "r²SCAN+rVV10", "starting_structure": "a calculated one from the Alexandria database"}, "ground_state": {"method": "r²SCAN+rVV10", "program": "dft", "energy_above_hull_meV_per_atom": 24, "magnetic_order": "none"}, "notes_on_the_results": {"notes": ["The bands have a gap of 2.18 eV, against a gap of 2.18 eV without spin–orbit coupling.", "Within 0.3 eV of their bottom, the conduction bands have minima at the zone-boundary point k = (1, 0, 0) (one valley), at the zone-boundary point k = (0.5, 0.5, 0) (2 valleys, 0.02 eV higher) and at the zone-boundary point k = (0.5, 0, 0.5) (one valley, 0.28 eV higher). Here k is in the reciprocal axes of the conventional cell. Valleys with a barrier of under 15 meV between them count as one.", "The highest power factor is sought among the dopings of 10¹⁷ to 10²¹ per cm³ that give the coefficient the carriers' own sign, and leave the Fermi level within 0.5 eV of the gap. At 300 and 600 K it is still rising at one of those limits. At 300 K its coefficient is under 100 μV/K in size, so the carriers' own conduction of heat would leave a poor thermoelectric."]}, "run_times": {"this_property": ["r²SCAN single point, 2 runs (10 atoms): 9 s (32 k-points) and 15 s (160 k-points) on 4 vCPUs (AMD EPYC).", "r²SCAN single point with band energies, 2 runs (10 atoms, 32 k-points): 16 s (bands at 46 k-points) and 20 s (bands at 39 k-points) on 4 vCPUs (AMD EPYC).", "r²SCAN+SOC single point with band energies, 3 runs (10 atoms, 32 k-points): from 18 s (bands at 28 k-points) to 47 s (bands at 146 k-points) on 16 vCPUs (AMD EPYC), summing to 1.9 min.", "BoltzTraP2, band interpolation and Boltzmann transport (10 atoms, 16 bands, 389 irreducible k-points): 5 s on 4 vCPUs (Intel Xeon).", "BoltzTraP2, band interpolation and search for valleys (10 atoms, 16 bands, 389 irreducible k-points): 3 s on 4 vCPUs (Intel Xeon).", "Together these used 34 vCPU-minutes."]}}